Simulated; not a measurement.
{"formula": "C10H10BaO8S2", "space_group": "C2/c", "property": "electric field gradients and quadrupole couplings", "method": {"name": "r²SCAN+rVV10", "program": "dft", "known_error": "In our tests on 74 crystals, 83 quadrupole couplings of various elements lay typically 10% from the measured ones, and within 25% four times in five, though small ones can be far off."}, "notes": ["The gradients are for atoms at rest. Vzz is the tensor's principal value of largest size. A coupling is the size of eQVzz/h, for the isotope's tabulated quadrupole moment Q (Stone, IAEA, INDC(NDS)-0833, 2021). A site's number counts its element's sites in the structure's order.", "Our tests had no ²H. Where water or a CH₃, NH₃ or NH₄ group turns, a measured coupling is an average, and can be far smaller.", "The remaining notes are on the crystal's structure and ground state.", "The gap in r²SCAN+rVV10 is typically 20 to 30% too narrow, by our tests."], "caution": "Some of these results are doubtful; see the notes after them.", "values": {"sites": {"Ba": {"Vzz_1e21_V_per_m2": 4.83, "asymmetry": 0.34, "isotope": "137Ba", "quadrupole_coupling_size_MHz": 27.6, "highest_NQR_line_MHz": 14.0}, "H1": {"Vzz_1e21_V_per_m2": 3.71, "asymmetry": 0.1, "isotope": "2H", "quadrupole_coupling_size_MHz": 0.256, "highest_NQR_line_MHz": 0.199}, "H2": {"Vzz_1e21_V_per_m2": 3.83, "asymmetry": 0.13, "isotope": "2H", "quadrupole_coupling_size_MHz": 0.265, "highest_NQR_line_MHz": 0.207}, "H3": {"Vzz_1e21_V_per_m2": 2.89, "asymmetry": 0.08, "isotope": "2H", "quadrupole_coupling_size_MHz": 0.2, "highest_NQR_line_MHz": 0.154}, "H4": {"Vzz_1e21_V_per_m2": 2.83, "asymmetry": 0.06, "isotope": "2H", "quadrupole_coupling_size_MHz": 0.196, "highest_NQR_line_MHz": 0.149}, "H5": {"Vzz_1e21_V_per_m2": 2.88, "asymmetry": 0.06, "isotope": "2H", "quadrupole_coupling_size_MHz": 0.199, "highest_NQR_line_MHz": 0.152}, "C1": {"Vzz_1e21_V_per_m2": -2.07, "asymmetry": 0.21}, "C2": {"Vzz_1e21_V_per_m2": 3.4, "asymmetry": 0.14}, "C3": {"Vzz_1e21_V_per_m2": 3.13, "asymmetry": 0.31}, "C4": {"Vzz_1e21_V_per_m2": 2.49, "asymmetry": 0.32}, "C5": {"Vzz_1e21_V_per_m2": 3.15, "asymmetry": 0.17}, "O1": {"Vzz_1e21_V_per_m2": -14.0, "asymmetry": 0.81, "Vzz_axis": "at 90° to the line to its nearest atom, an H", "isotope": "17O", "quadrupole_coupling_size_MHz": 8.66, "highest_NQR_line_MHz": 2.36}, "O2": {"Vzz_1e21_V_per_m2": 12.4, "asymmetry": 0.11, "Vzz_axis": "towards a neighbouring S", "isotope": "17O", "quadrupole_coupling_size_MHz": 7.67, "highest_NQR_line_MHz": 2.3}, "O3": {"Vzz_1e21_V_per_m2": 12.5, "asymmetry": 0.03, "Vzz_axis": "towards a neighbouring S", "isotope": "17O", "quadrupole_coupling_size_MHz": 7.72, "highest_NQR_line_MHz": 2.32}, "O4": {"Vzz_1e21_V_per_m2": 12.6, "asymmetry": 0.04, "Vzz_axis": "towards a neighbouring S", "isotope": "17O", "quadrupole_coupling_size_MHz": 7.83, "highest_NQR_line_MHz": 2.35}, "S": {"Vzz_1e21_V_per_m2": -1.49, "asymmetry": 0.55, "isotope": "33S", "quadrupole_coupling_size_MHz": 2.5, "highest_NQR_line_MHz": 1.31}}}, "structure": {"cell": {"a": 22.504, "b": 5.662, "c": 10.086, "beta": 92.76}, "sites": [["Ba", "4e", 0, 0.1536, 0.25], ["H", "8f", 0.0684, 0.1153, 0.5194], ["H", "8f", 0.0559, 0.3447, 0.5983], ["H", "8f", 0.1556, -0.0056, 0.0963], ["H", "8f", 0.1621, 0.3221, 0.3135], ["H", "8f", 0.2302, 0.2628, 0.702], ["C", "8f", 0.177, 0.3757, 0.9366], ["C", "8f", 0.1949, 0.4334, 0.3647], ["C", "8f", 0.2022, 0.0307, 0.0837], ["C", "8f", 0.2189, 0.2253, 0.0057], ["C", "8f", 0.2441, 0.1127, 0.6449], ["O", "8f", 0.0425, 0.1832, 0.5839], ["O", "8f", 0.0701, 0.4849, 0.8484], ["O", "8f", 0.0825, 0.3353, 0.0746], ["O", "8f", 0.0937, 0.0692, 0.8876], ["S", "8f", 0.0997, 0.3136, 0.9364]], "relaxed_in": "r²SCAN+rVV10", "starting_structure": "a measured one from the Crystallography Open Database"}, "ground_state": {"method": "r²SCAN+rVV10", "program": "dft", "energy_above_hull_meV_per_atom": 160, "magnetic_order": "none"}, "notes_on_the_results": {"notes": ["By Löwdin's projections, O1's p orbital along the axis of Vzz holds 1.93 electrons, and the two across it 1.56 each on average; O3's p orbital along the axis of Vzz holds 1.45 electrons, and the two across it 1.77 each on average; O4's p orbital along the axis of Vzz holds 1.45 electrons, and the two across it 1.77 each on average. These counts move charge from anions to cations, so they compare only between sites with like neighbours, and to about 0.03 electron. In our tests such counts followed large changes of a gradient, but not always those of about 10%.", "Where the asymmetry is near 1, Vzz's sign and axis say little."]}, "run_times": {"this_property": ["r²SCAN+rVV10 single point with electric field gradients (62 atoms, 60 k-points): 22 s on 16 vCPUs (AMD EPYC).", "r²SCAN+rVV10 single point (62 atoms, 60 k-points): 41 s on 16 vCPUs (AMD EPYC).", "Together these used 17 vCPU-minutes."]}}